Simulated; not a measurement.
{"title": "Selective deposition: a molecule's loss from a full layer of BuPO₃H₂ [butylphosphonic acid] on bare Ru(0001), by H₂ [hydrogen]", "notation": "A star marks what is bound to the surface. Where an atom or a bond is called the face's, it may be the layer's.", "scope": "Only a few sorts of loss were searched, and “the by-product” is whatever leaves the layer. The co-reactant has to react within the layer. Any that splits elsewhere on the metal and diffuses in is left out. No other isomer of what leaves was searched.", "series": [{"series": "Selective deposition: a molecule's loss from a layer of BuPO₃H₂ [butylphosphonic acid] on each surface, by H₂ [hydrogen]", "what_changes": "the surface"}, {"series": "Selective deposition: a molecule's loss from a layer of each inhibitor on bare Ru(0001), by H₂ [hydrogen]", "what_changes": "the inhibitor"}, {"series": "Selective deposition: a molecule's loss from a layer of BuPO₃H₂ [butylphosphonic acid] on bare Ru(0001), by each co-reactant", "what_changes": "the co-reactant"}], "method": {"slab": "The slab was cut from the bulk crystal, with 4 atomic layers. The lowest 2 are held at the bulk's places. Its pattern was then repeated in a wider cell. It carries a layer of PC₄H₁₀O₃ from BuPO₃H₂, held by O–Ru bonds (BuPO₃H₂ → PC₄H₁₀O₃* + ½ H₂), with 9 in the cell, or 5.7 per nm². Learned potentials proposed that packing, and it's full by our own criterion. For each sort of loss up to three molecules were tried, from the half that the potential finds better held (or the nearest pairs, for a disulfide), and the easiest is given. A weaker one may go sooner, and the last ones later. For this record DFT relaxed all but the 50 held atoms of the slab's 262 (Ru₁₀₀P₉C₃₆H₉₀O₂₇), in a periodic cell of 13.49 by 13.49 Å at 120° (1.57 nm²) that is 32.5 Å high.", "dft": "Plane-wave PAW DFT, with a cutoff of 540 eV (around which the plane waves fade out), a 2×2 mesh of k-points shifted from Γ by 0.5 and 0.5 of a step, Gaussian smearing of 0.2 eV and a dipole correction. Each gas is one molecule in a box, at the same cutoff. Structures were converged on r²SCAN+rVV10's own forces, to 0.03 eV/Å unless a doubt says otherwise, by our optimiser, in which a learned potential only chooses the next point. Each energy is then a single point with a search for lower electronic states, magnetic ones included. The values in optB88-vdW, rev-vdW-DF2 and RPBE are such single points on r²SCAN+rVV10's structures, and not those methods' own minima or saddles. RPBE has no dispersion term, so can put a state that dispersion binds, as it does a large adsorbed molecule, far too high.", "search_for_poses": "The bound state is the lowest unreacted one that the searches for reactions met, so only places near the reacting sites were tried.", "search_for_reactions": "The sorts of reaction were chosen by rule, from the molecule's groups and the face's sites. Each was searched with the potential PET-MAD (PET-MAD-S 1.6, learned from r²SCAN without spin), with D3(BJ) added, from many docked starts at a few sites of each kind, by climbing from half-made bonds and by driving them. DFT followed the likeliest paths of the likeliest sorts, going by their tops and by how firmly their products are held. A product is its own path's, and a lower one may lie at another site. A saddle has a negative curvature in DFT, and was followed down on both sides. No barrier was searched for between the gas, the bound state and a path's own start. A lower path, or another reaction altogether, may exist.", "warnings": "The optimiser's points go through the program's interface for dynamics, which can warn of a trajectory's energy whenever the search jumps to an unrelated structure. A real change of electronic state at a given structure shows against its single point, and is then listed as a doubt.", "states": "All of these are r²SCAN+rVV10's, unless a key names another method. An atom's number is its place in the cell, and a bonded neighbour is any atom within about 1.3 times the sum of the covalent radii, which at a saddle can be a mere contact. Energies count from the surface before the step, with any arriving gas far away. An imaginary wavenumber is from DFT's curvature along a direction that the optimiser's model gave, so its size is a lower limit. Where a molecule has no bound empty level, its LUMO is a state of its box. A d band's centre is taken from 10 eV below the Fermi level to 5 eV above. The dipole is the whole cell's, and is positive where its positive end is on top. Lists of vibrations hold the other atoms still, and so can give a smaller imaginary one. Positions are those of the molecule and the atoms that hold it, with the vacuum along +z."}, "known_errors": ["This method's transition states missed our check against measurements: r²SCAN+rVV10 put 18 of 19, mostly of small molecules on silicon and metals, lower against the gas than experiments do, and was off by 0.38 eV on average (76% of their mean size, or 3.7 decades in a rate at 250 °C), and rev-vdW-DF2 by 0.30 eV (59%). A second check judged r²SCAN+rVV10's mean errors by pass marks that we fixed beforehand. Its measurements are mostly of small molecules, and its desorptions mostly of weakly bound ones, near 200 K. The 55 free-energy barriers to desorption from metals were 22% off, mostly too high, which passes, but is no better than guessing one value for all (rev-vdW-DF2 was 30% off, mostly too low, and misses). Without Au and Ag r²SCAN+rVV10's error is 32%, which would miss. The 31 on bare oxides and graphite were 18% off, which passes (rev-vdW-DF2 was 29% off, and misses). The 20 prefactors of desorption were 1.5 decades off, mostly too high, which only just passes, but is no better than guessing one value for all. The 16 free-energy barriers to a first reaction on metals were 26% off, mostly too low, which misses (rev-vdW-DF2 was 26% off, mostly too low, and misses). The 14 free-energy barriers to a layer's decomposition on metals were 51% off, mostly too high, which misses, and is no better than guessing one value for all (rev-vdW-DF2 was 50% off, and misses). The worst was four times too high, in a perfect layer that left its fragments no free site, and 3 more layers gave no value. The 10 chances that a precursor reacts at a collision were 4.2 decades off, too high in 8, which misses, and is no better than guessing one value for all (rev-vdW-DF2 was 4.0 decades off, too high in 8, and misses). About half of those references are our estimates from the dose that saturates a face, whereas the calculation is for its best site. The 12 chances that H₂ or CH₄ reacts at a collision with a metal were 1.6 decades off, too high in 12, which passes (rev-vdW-DF2 was 1.0 decades off, too high in 10, and passes). The 43 full layers' densities were 27% off, which misses. On metals the outcome was right for 42 of 43 molecules that react on heating, and 18 of 27 that leave whole, which misses. Another 5 of its slowest cases hadn't ended. No rate was checked for a precursor of Mo, Ru or Hf, on a native oxide, or for any precursor on a layer.", "Outside the rates, energies are electronic ones, extrapolated to no smearing, with no zero-point, thermal or entropy terms and no spin–orbit coupling. They hold for this slab and coverage, and the slab's size wasn't varied for this case.", "The layer is one small, perfect patch, and its neighbours' rearranging adds noise to every energy. A molecule beside a gap, a step or an earlier loss may go much sooner. One that has made further bonds to the face or to its neighbours, which this layer leaves out, may go much later.", "These are calculated steps on ideal slabs, and no forecast of whether or where a film grows, even where the methods agree. A rule that we built on such steps called 22 of 50 published cases of selective deposition rightly (44%), where always saying “no selectivity” gets 25."], "binding": {"value": {"quantity": "adsorption energy, which is negative where it binds. With its sign turned it's the barrier to desorption, if none lies in the way of adsorption"}, "held_by": "2 bonds between its H and the face's Ru", "shortest_distances_Å": {"its H to the face's Ru": 1.7}, "its_most_stretched_bond": "H–H, by 19%", "states": {"the surface alone": {"bonded_neighbours_Å": {"Ru92": "9 Ru at 2.53 to 2.70"}, "bader_charges_e": {"Ru92": 0.01}, "work_function_eV": 2.74, "d_band_centres_from_the_fermi_level_eV": {"Ru92": -1.8}, "dipole_e_Å": 2.01}, "the free molecule": {"bonded_neighbours_Å": {"H263": "H264 0.74", "H264": "H263 0.74"}, "bader_charges_e": {"H263": 0.0, "H264": 0.0}, "homo_lumo_gap_eV": {"r²SCAN+rVV10": 10.91}}, "the bound molecule": {"bonded_neighbours_Å": {"Ru92": "H263 1.70, H264 1.70, 9 Ru at 2.54 to 2.72", "H263": "H264 0.88, Ru92 1.70", "H264": "H263 0.88, Ru92 1.70"}, "bader_charges_e": {"Ru92": 0.04, "H263": 0.0, "H264": 0.01, "sum over the atoms from the gas": 0.01}, "work_function_eV": 2.82, "dipole_e_Å": 1.94}}, "vibrations": {"method": "r²SCAN+rVV10, harmonic, with imaginary wavenumbers written as negative", "moving_atoms": "H2", "zero_point_energy_less_the_reactants_eV": 0.15, "wavenumbers_per_cm": [2675, 1880, 1124, 525, 355, 280]}, "positions_Å": "Ru92 5.38 7.78 12.25; H263 5.65 8.15 13.88; H264 4.83 7.83 13.85"}, "reactions": [{"sort": "the group's replacement by the co-reactant", "equation": "C₄H₁₀O₃P* + H₂ → BuPO₃H₂ + H*", "reacting_bonds": {"where_the_path's_search_began": "at a Ru atom bonded to nine Ru, for the second molecule that was tried", "bonds_to_form": ["H264–O179"], "bonds_to_break": ["H263–H264"], "pairs_that_the_search_drew_together": ["H263–Ru92"], "bonds_free_to_break_or_stay": ["O178–Ru83", "O179–Ru88", "O180–Ru87"]}, "outcome": "One saddle was found on the path. The product has a lower form, which a learned potential found and DFT relaxed, and the way to it wasn't calculated.", "values": [{"quantity": "barrier, from the bound molecule to the highest saddle"}, {"quantity": "energy of the highest saddle, from the reactants apart", "eV": {"optB88-vdW": 0.73, "rev-vdW-DF2": 0.62, "RPBE": 0.74}}, {"quantity": "reaction energy with all the products on the surface, from the reactants apart", "eV": {"r²SCAN+rVV10": 0.43, "optB88-vdW": 0.52, "rev-vdW-DF2": 0.47, "RPBE": 0.46}, "agreement": "The slab's 3 methods with dispersion agree on the sign, and span 0.09 eV, or 21% of r²SCAN+rVV10's value. RPBE, without dispersion, has the same sign as r²SCAN+rVV10."}, {"quantity": "reaction energy with the by-product in the gas, from the reactants apart", "eV": {"r²SCAN+rVV10": 1.75, "optB88-vdW": 1.63, "rev-vdW-DF2": 1.22, "RPBE": -2.43}, "agreement": "The slab's 3 methods with dispersion agree on the sign, and span 0.53 eV, or 30% of r²SCAN+rVV10's value. RPBE, without dispersion, has the opposite sign to r²SCAN+rVV10."}, {"quantity": "the same, with the product in its settled form", "eV": {"r²SCAN+rVV10": 1.58, "optB88-vdW": 1.55, "rev-vdW-DF2": 1.12, "RPBE": -2.42}, "agreement": "The slab's 3 methods with dispersion agree on the sign, and span 0.46 eV, or 29% of r²SCAN+rVV10's value. RPBE, without dispersion, has the opposite sign to r²SCAN+rVV10."}, {"quantity": "desorption energy of the by-product, which includes the surface's relaxation afterwards, with no barrier searched for"}], "states": [{"state": "the path's start", "is": "a minimum", "energy_eV": -0.07, "lengths_Å": {"H264–O179": 2.54, "H263–H264": 0.88, "H263–Ru92": 1.7, "O178–Ru83": 2.18, "O179–Ru88": 2.41, "O180–Ru87": 2.1}, "bonded_neighbours_Å": {"Ru83": "O178 2.18, 9 Ru at 2.54 to 2.70", "Ru87": "O180 2.10, 9 Ru at 2.55 to 2.72", "Ru88": "9 Ru at 2.58 to 2.72", "Ru92": "H263 1.70, H264 1.70, 9 Ru at 2.54 to 2.72", "O178": "H172 1.01, P177 1.61, Ru83 2.18", "O179": "P177 1.51", "O180": "P177 1.51, Ru87 2.10", "H263": "H264 0.88, Ru92 1.70", "H264": "H263 0.88, Ru92 1.70"}, "bader_charges_e": {"Ru83": 0.17, "Ru87": 0.23, "Ru88": 0.14, "Ru92": 0.04, "O178": -1.41, "O179": -1.5, "O180": -1.46, "H263": 0.0, "H264": 0.01, "sum over the atoms from the gas": 0.01}, "work_function_eV": 2.82, "dipole_e_Å": 1.94, "other_bonds_since_the_reactants": "Ru92–H264 formed"}, {"state": "the saddle", "is": "a saddle", "lengths_Å": {"H264–O179": 1.24, "H263–H264": 1.05, "H263–Ru92": 1.69, "O178–Ru83": 2.21, "O179–Ru88": 2.41, "O180–Ru87": 2.11}, "angles_deg": {"H263–H264–O179": 166, "Ru88–O179–H264": 72}, "imaginary_wavenumber_per_cm": 1005, "bonded_neighbours_Å": {"Ru83": "O178 2.21, 9 Ru at 2.54 to 2.70", "Ru87": "O180 2.11, 9 Ru at 2.54 to 2.71", "Ru88": "9 Ru at 2.55 to 2.74", "Ru92": "H263 1.69, 9 Ru at 2.54 to 2.73", "O178": "H172 1.03, P177 1.60, Ru83 2.21", "O179": "H264 1.24, P177 1.56", "O180": "P177 1.50, Ru87 2.11", "H263": "Ru92 1.69", "H264": "O179 1.24"}, "bader_charges_e": {"Ru83": 0.15, "Ru87": 0.21, "Ru88": 0.09, "Ru92": 0.07, "O178": -1.43, "O179": -1.43, "O180": -1.46, "H263": -0.33, "H264": 0.45}, "work_function_eV": 2.75, "dipole_e_Å": 2.0}, {"state": "the path's end", "is": "a minimum", "energy_eV": 0.43, "lengths_Å": {"H264–O179": 0.99, "H263–H264": 1.65, "H263–Ru92": 1.65, "O178–Ru83": 2.26, "O179–Ru88": 2.96, "O180–Ru87": 2.12}, "bonded_neighbours_Å": {"Ru83": "O178 2.26, 9 Ru at 2.55 to 2.71", "Ru87": "O180 2.12, 9 Ru at 2.56 to 2.71", "Ru88": "9 Ru at 2.53 to 2.71", "Ru92": "H263 1.65, 9 Ru at 2.54 to 2.72", "O178": "H172 1.05, P177 1.58, Ru83 2.26", "O179": "H264 0.99, P177 1.58", "O180": "P177 1.49, Ru87 2.12", "H263": "Ru92 1.65", "H264": "O179 0.99"}, "bader_charges_e": {"Ru83": 0.14, "Ru87": 0.2, "Ru88": 0.01, "Ru92": 0.08, "O178": -1.44, "O179": -1.45, "O180": -1.48, "H263": -0.33, "H264": 0.63}, "work_function_eV": 2.74, "dipole_e_Å": 2.01}, {"state": "the surface after the step", "is": "a minimum", "lengths_Å": {"H263–Ru92": 1.91}, "bonded_neighbours_Å": {"Ru83": "9 Ru at 2.54 to 2.70", "Ru87": "H263 1.91, 9 Ru at 2.55 to 2.71", "Ru88": "H263 1.88, 9 Ru at 2.53 to 2.72", "Ru92": "H263 1.91, 9 Ru at 2.53 to 2.71", "H263": "Ru88 1.88, Ru92 1.91, Ru87 1.91"}, "bader_charges_e": {"Ru83": 0.05, "Ru87": 0.05, "Ru88": 0.06, "Ru92": 0.05, "H263": -0.33}, "work_function_eV": 2.97, "dipole_e_Å": 1.83, "other_bonds_since_the_reactants": "Ru87–H263 and Ru88–H263 formed"}, {"state": "the leaving gas", "is": "a molecule of PC₄H₁₁O₃", "lengths_Å": {"H264–O179": 0.96}, "bonded_neighbours_Å": {"O178": "H172 0.96, P177 1.60", "O179": "H264 0.96, P177 1.60", "O180": "P177 1.47", "H264": "O179 0.96"}, "bader_charges_e": {"O178": -1.4, "O179": -1.39, "O180": -1.54, "H264": 0.61}, "homo_lumo_gap_eV": {"r²SCAN+rVV10": 6.81}}, {"state": "the settled product", "bonded_neighbours_Å": {"Ru83": "H263 1.91, 9 Ru at 2.54 to 2.70", "Ru87": "H263 1.90, 9 Ru at 2.54 to 2.72", "Ru88": "H263 1.89, 9 Ru at 2.53 to 2.72", "Ru92": "9 Ru at 2.54 to 2.73", "H263": "Ru88 1.89, Ru87 1.90, Ru83 1.91"}, "bader_charges_e": {"Ru83": 0.12, "Ru87": 0.07, "Ru88": 0.08, "Ru92": 0.07, "H263": -0.28}, "work_function_eV": 2.81, "dipole_e_Å": 1.96}], "vibrations_at_its_top": {"method": "r²SCAN+rVV10, harmonic, with imaginary wavenumbers written as negative", "moving_atoms": "C4H12O4P", "zero_point_energy_less_the_reactants_eV": 0.04, "wavenumbers_per_cm": [3133, 3089, 3086, 3083, 3044, 3039, 3020, 3012, 3001, 2571, 1853, 1499, 1490, 1485, 1468, 1424, 1395, 1373, 1337, 1328, 1314, 1282, 1255, 1250, 1226, 1174, 1139, 1118, 1073, 1071, 1047, 994, 927, 903, 898, 883, 867, 828, 758, 750, 707, 629, 528, 483, 445, 434, 428, 402, 360, 349, 285, 276, 247, 226, 203, 175, 174, 146, 135, 123, 100, 70, -987]}, "positions_Å": {"the saddle": "Ru83 5.39 3.12 12.26; Ru87 6.76 5.44 12.28; Ru88 4.05 5.44 12.26; Ru92 5.37 7.76 12.27; H172 4.21 3.08 14.57; C173 5.56 5.54 20.46; C174 5.79 4.68 19.22; C175 5.40 5.34 17.90; C176 5.74 4.39 16.76; P177 5.54 4.74 15.01; O178 5.21 3.28 14.46; O179 4.32 5.64 14.65; O180 6.79 5.29 14.38; H181 5.93 5.04 21.35; H182 6.07 6.50 20.37; H183 4.50 5.74 20.62; H184 5.24 3.73 19.33; H185 6.85 4.41 19.17; H186 4.32 5.56 17.90; H187 5.91 6.29 17.80; H188 6.80 4.13 16.81; H189 5.20 3.46 16.91; H263 5.02 7.69 13.93; H264 4.72 6.70 14.13", "the surface after the step": "Ru83 5.40 3.14 12.26; Ru87 6.72 5.44 12.29; Ru88 4.09 5.44 12.28; Ru92 5.39 7.75 12.28; H263 5.37 6.22 13.41"}}], "run_times": ["r²SCAN+rVV10 relaxation, with the learned potential PET-MAD choosing the steps, 5 runs (262 to 264 atoms): 438 to 936 s each on 32 vCPUs (AMD EPYC, Intel Xeon).", "r²SCAN+rVV10 single point, with a search for lower electronic states, 15 runs (245 to 264 atoms): 1,127 to 2,814 s each on 32 vCPUs (AMD EPYC, Intel Xeon).", "r²SCAN+rVV10 relaxation of a molecule in the DFT code, with the learned potential PET-MAD choosing the steps, 3 runs (2 to 19 atoms): 13 to 33 s each on 8 vCPUs (AMD EPYC).", "r²SCAN+rVV10 single point of a molecule in the DFT code, with a search for lower electronic states, 3 runs (2 to 19 atoms): 18 to 35 s each on 8 vCPUs (AMD EPYC).", "search for the step's paths with the learned potential PET-MAD and D3(BJ) (264 atoms): 11,064 s on 32 vCPUs (AMD EPYC).", "r²SCAN+rVV10 search for saddles and their ends in the DFT code, with the learned potential PET-MAD choosing the steps, 2 runs (264 atoms): 2,540 to 3,489 s each on 32 vCPUs (Intel Xeon).", "r²SCAN+rVV10 relaxation, with the learned potential PET-MAD choosing the steps, 4 runs (245 atoms): 364 to 1,525 s each on 16 vCPUs (AMD EPYC, Intel Xeon).", "a run of the DFT code that needed more memory, 4 runs (245 atoms): 836 to 984 s each on 16 vCPUs (AMD EPYC).", "anneals by molecular dynamics, and relaxations with a learned potential, and not DFT, 2 runs (245 atoms): 26 to 34 s each on one shared H100.", "rev-vdW-DF2 single point, with a search for lower electronic states, 2 runs (245 atoms): 1,180 to 1,194 s each on 16 vCPUs (AMD EPYC).", "optB88-vdW single point, with a search for lower electronic states, 2 runs (245 atoms): 1,096 to 1,602 s each on 16 vCPUs (AMD EPYC).", "RPBE single point, with a search for lower electronic states, 2 runs (245 atoms): 1,488 to 1,574 s each on 16 vCPUs (Intel Xeon).", "rev-vdW-DF2 single point of a molecule in the DFT code, with a search for lower electronic states, 3 runs (2 to 19 atoms): 10 to 100 s each on 8 vCPUs (AMD EPYC).", "optB88-vdW single point of a molecule in the DFT code, with a search for lower electronic states, 3 runs (2 to 19 atoms): 10 to 106 s each on 8 vCPUs (AMD EPYC).", "RPBE single point of a molecule in the DFT code, with a search for lower electronic states, 3 runs (2 to 19 atoms): 6 to 57 s each on 8 vCPUs (AMD EPYC).", "rev-vdW-DF2 single point, with a search for lower electronic states (262 atoms): 566 s on 32 vCPUs (AMD EPYC).", "optB88-vdW single point, with a search for lower electronic states (262 atoms): 851 s on 32 vCPUs (Intel Xeon).", "RPBE single point, with a search for lower electronic states (262 atoms): 782 s on 32 vCPUs (Intel Xeon).", "rev-vdW-DF2 single points on 4 structures in the DFT code, with a search for lower electronic states, 2 runs (264 atoms): 2,143 to 3,427 s each on 32 vCPUs (AMD EPYC).", "optB88-vdW single points on 4 structures in the DFT code, with a search for lower electronic states, 2 runs (264 atoms): 2,341 to 2,379 s each on 32 vCPUs (AMD EPYC).", "RPBE single points on 4 structures in the DFT code, with a search for lower electronic states, 2 runs (264 atoms): 2,512 to 2,548 s each on 32 vCPUs (AMD EPYC).", "r²SCAN+rVV10 force constants by finite differences in the DFT code, 11 runs (262 to 264 atoms): 1,433 to 5,887 s each on 32 vCPUs (AMD EPYC, Intel Xeon).", "r²SCAN+rVV10 force constants by finite differences in the DFT code, 2 runs (2 to 19 atoms): 25 to 624 s each on 8 vCPUs (AMD EPYC).", "r²SCAN+rVV10 force constants by finite differences in the DFT code (245 atoms): 467 s on 16 vCPUs (AMD EPYC)."]}